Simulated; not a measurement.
{"formula": "KFeNp2S4", "space_group": "Cmcm", "property": "relaxed structure and formation energy", "method": {"name": "r²SCAN", "program": "dft", "known_error": "On compounds of Pa to Cm in our tests, with or without rVV10, it missed over 50 measured formation enthalpies by 0.07 to 0.08 eV per atom and 147 volumes by 2.2% on average."}, "notes": ["A learned potential took the relaxation's first steps, and DFT finished it. No distortion of lower symmetry was looked for, except any that an order of spins or orbitals brings, so the crystal may be unstable against one.", "The values with spin–orbit coupling rest on a further run, with no atom moved and the spins started along c. All the others leave it out. With Pa to Cm we haven't tested the coupling's effect on the formation energy against measurement, and it can differ much between functionals and between programs.", "The hull is built from a list of measured and predicted phases of these elements, in the same method. Most of those were relaxed by a learned potential and then loosely by DFT, which in a few left the potential's cell as it was.", "In our tests the cohesive energies of 22 transition metals missed by 0.4 eV per atom on average, and a compound carries its elements' errors in proportion.", "In our tests the cohesive energies of Th to Cm missed by up to 1 eV per atom.", "A label such as S1 counts that element's sites, in the structure's order.", "Our list of phases has no other structure of this formula, so none was compared.", "A partly filled 5f shell has several states in r²SCAN, and a calculation can end in one that is up to 0.1 eV per atom above the lowest, with another gap and another ranking of the magnetic orders.", "The moments on neptunium are the spins alone, without the orbital moment, which opposes the spin and is usually as large or larger. The real moments on neptunium, and their order, may be quite different, or they may vanish.", "Neptunium has no stable isotope, so this crystal is radioactive.", "With spin–orbit coupling a gap in r²SCAN is usually too narrow, so it needn't be nearer the real one than the gap without.", "r²SCAN can choose the wrong magnetic order, or give one to a crystal that really has none.", "r²SCAN puts the magnetic metals Cr, Fe and Co too low in energy beside many of their compounds, so this crystal's energy above the hull may be too high."], "structure": {"cell": {"a": 4.009, "b": 13.907, "c": 13.704}, "sites": [["K", "4c", 0, 0.1092, 0.25], ["Fe", "4c", 0, 0.8442, 0.25], ["Np", "8f", 0, 0.3665, 0.0596], ["S", "4a", 0, 0, 0], ["S", "4c", 0, 0.4354, 0.25], ["S", "8f", 0, 0.2604, 0.6156]], "relaxed_in": "r²SCAN", "before_relaxation": {"source": "a calculated one from the Alexandria database", "left_out_as_compressed": true, "compared_with": "the relaxed cell, which is over 3% larger"}}, "values": {"formation_energy_eV_per_atom": -1.689, "energy_above_hull_meV_per_atom": 59, "cohesive_energy_eV_per_atom": 4.95, "band_gap_eV": 0.14, "gap_is_direct": true, "least_direct_gap_eV": 0.14, "density_g_per_cm3": 6.06, "volume_Å3_per_atom": 23.87, "magnetic_order": "antiferromagnetic", "kind_of_order_is_decided_in_this_method": true, "net_moment_μB_per_formula_unit": 0.0, "formation_energy_with_spin_orbit_eV_per_atom": -1.632, "band_gap_with_spin_orbit_eV": 0.0, "dimensions_of_bonding": 3, "is_polar": false, "nearest_neighbours_Å": {"Fe–S": 2.35, "Np–S": 2.78, "K–S": 3.14}, "neighbours": {"K": "8 S (2 at 3.14, 4 at 3.27 and 2 at 3.75 Å) and 1 Fe at 3.69 Å", "Fe": "4 S (2 at 2.35 and 2 at 2.37 Å) and 4 Np at 3.31 Å [FeS₄ tetrahedron, angles 103 to 115°]", "Np": "6 S (3 at 2.78, 1 at 2.82 and 2 at 2.85 Å) and 2 Fe at 3.31 Å [NpS₆ octahedron, angles 84 to 96°]", "S1": "4 Np at 2.85 Å and 2 K at 3.75 Å", "S2": "2 Fe at 2.37 Å (115° apart), 2 Np at 2.78 Å and 2 K at 3.14 Å", "S3": "1 Fe at 2.35 Å, 3 Np (2 at 2.78 and 1 at 2.82 Å) and 2 K at 3.27 Å"}, "lowest_mixture_of_other_formulas": [{"formula": "KNpS2", "space_group": "R-3m", "share_of_atoms": 0.4, "formation_energy_eV_per_atom": -1.984, "structure_is_from": "Alexandria"}, {"formula": "Np2S3", "space_group": "Pnma", "share_of_atoms": 0.375, "formation_energy_eV_per_atom": -2.181, "structure_is_from": "the Materials Project"}, {"formula": "KFe2S3", "space_group": "Cmcm", "share_of_atoms": 0.15, "formation_energy_eV_per_atom": -0.91, "structure_is_from": "the Materials Project"}, {"formula": "Fe", "share_of_atoms": 0.075}], "energy_above_that_mixture_meV_per_atom": 59}, "notes_on_the_results": {"notes": ["Through its 4 S, Fe shares edges with 4 Np, and corners with 2 Fe (Fe–S–Fe 115°) and 2 Np. Through its 6 S, Np shares edges with 2 Fe and 5 Np, and corners with 1 Fe and 3 Np (Np–S–Np 140 to 180°). That count leaves out K.", "The formation energy is relative to bcc K, ferromagnetic bcc Fe, α-Np and orthorhombic S₈.", "Its gap is called direct or indirect in the zone of the magnetic cell, which is twice as large as the crystal's primitive cell and folds its bands. r²SCAN puts the filled 5f levels of neptunium too high and the empty ones too low, so the real gap may be much wider than r²SCAN's.", "With spin–orbit coupling it has no gap, as the valence and conduction bands overlap by at least 0.38 eV."]}, "run_times": {"relaxation_and_ground_state": ["The learned potential PET-OMat, first guess at the structure, which DFT may not use (16 atoms): 6 s on 4 vCPUs (AMD EPYC).", "r²SCAN single point (16 atoms, 24 k-points, spin-polarised): 2.8 min on 4 vCPUs (Intel Xeon).", "r²SCAN single point, 23 runs (spin-polarised): from 51 s to 11 min (both of those: 16 atoms, 180 k-points, light settings) on 16 vCPUs, summing to 81 min.", "r²SCAN single point (32 atoms, 90 k-points, spin-polarised, light settings): 7.4 min on 32 vCPUs (Intel Xeon).", "r²SCAN relaxation, 3 runs (spin-polarised): from 3.6 min (16 atoms, 180 k-points, 9 steps) to 45 min (16 atoms, 96 k-points, 7 steps) on 16 vCPUs, summing to 58 min.", "r²SCAN relaxation, with its SCF unconverged (16 atoms, 96 k-points, spin-polarised): 5.4 min on 16 vCPUs (Intel Xeon).", "r²SCAN single point with band energies, 3 runs (32 atoms, spin-polarised): from 45 s (20 k-points, bands at 10 k-points) to 4.5 min (48 k-points, bands at 13 k-points) on 16 vCPUs, summing to 6.9 min.", "r²SCAN+SOC single point with band energies (32 atoms, 20 k-points, bands at 10 k-points): 33 min on 16 vCPUs (Intel Xeon).", "Together these used 53 vCPU-hours."]}}